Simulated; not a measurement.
{"formula": "Ba2AgO2Cl", "space_group": "R-3m", "property": "Bader charges", "method": {"name": "r²SCAN+rVV10, with Bader's analysis of the density", "program": "our DFT code", "known_error": "In our tests on over 100 crystals, our DFT code's and VASP's mean charges of an element differed by 0.01 e in the median, and by about 0.3 e at most, in perchlorates, where our DFT code's match a calculation with all the electrons."}, "notes": ["A Bader charge is not an oxidation state: in a salt it's usually smaller, and in an alloy it also counts how the atoms share the space.", "Our own script averages the atoms' charges, and gives any maximum of the density on a bond between two like atoms of a non-metal or metalloid to those atoms.", "The remaining notes are on the crystal's structure and ground state.", "r²SCAN+rVV10 puts Cu's and Ag's filled d levels too high, so such a compound's gap is typically 0.8 to 1.5 eV too narrow, and can close."], "structure": {"cell": {"a": 4.23, "c": 29.702}, "sites": [["Ag", "3a", 0, 0, 0], ["Ba", "6c", 0, 0, 0.2416], ["O", "6c", 0, 0, 0.068], ["Cl", "3b", 0, 0, 0.5]], "relaxed_in": "r²SCAN+rVV10", "starting_structure": "a calculated one, made by putting other elements into a structure from the Materials Project or the Crystallography Open Database and relaxing it with the learned potential PET-OMat"}, "values": {"mean_charges_e": {"Ag": 0.34, "Ba": 1.54, "O": -1.29, "Cl": -0.83}, "mean_basin_volumes_Å3": {"Ag": 31.8, "Ba": 26.9, "O": 17.2, "Cl": 33.4}}, "ground_state": {"method": "r²SCAN+rVV10", "program": "our DFT code", "energy_above_hull_meV_per_atom": 21, "magnetic_order": "none"}, "run_times": {"this_property": ["Our DFT code, r²SCAN+rVV10 single point with Bader charges (6 atoms, 338 k-points): 19 s on 4 vCPUs (Intel Xeon)."]}}